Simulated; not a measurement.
{"formula": "Y3BiO3", "space_group": "C2/m", "property": "point defect", "of": {"defect": "O vacancy", "site": ["O", "4i", 0.3374, 0, 0.9857]}, "method": {"name": "DD-RSH-CAM supercell at one k-point, with the atoms held where r²SCAN left them after a search in PBEsol, and corrected for its size", "program": "VASP 6.6.1, with our DFT code for the band gap and the permittivities, and pydefect 0.10.1 for the correction", "known_error": "Seven anion vacancies' levels were 0.2 eV from measured ones on average."}, "notes": ["In our tests on nine oxides of Zn, Cd or main-group metals, DD-RSH-CAM's gap was always wider than the measured one, by 0.7 eV on average. So this gap may be too wide, and levels may lie nearer one edge or both than is given."], "caution": "Some of these results are doubtful; see the notes after them.", "values": {"host_band_gap_eV": 0.78, "stable_charges": [0, -2], "further_charges_may_be_stable": true, "transition_levels": [{"charges": "0/-2", "above_valence_band_eV": 0.48, "below_conduction_band_eV": 0.3}]}, "structure": {"cell": {"a": 13.114, "b": 3.897, "c": 11.737, "beta": 118.43}, "sites": [["Y", "4i", 0.1221, 0, 0.4403], ["Y", "4i", 0.1291, 0, 0.9038], ["Y", "4i", 0.3459, 0, 0.795], ["Bi", "4i", 0.3815, 0, 0.3197], ["O", "4i", 0.0623, 0, 0.1911], ["O", "4i", 0.3108, 0, 0.5922], ["O", "4i", 0.3374, 0, 0.9857]], "relaxed_in": "r²SCAN", "starting_structure": "a guess, made by putting other elements into another crystal's structure, and relaxing or resizing it with learned potentials"}, "ground_state": {"method": "r²SCAN", "program": "our DFT code", "energy_above_hull_meV_per_atom": 36, "magnetic_order": "none"}, "notes_on_the_results": {"notes": ["Charges from +2 to −4 were calculated, in a supercell of 70 atoms whose images lie 11.7 Å apart. There, at one mean-value k-point, away from Γ, VASP relaxed 18 defect structures with PBEsol, and then, with r²SCAN, the best at each charge that the defect held. A relaxation stops, often at its first step in the second functional, once it is predicted to gain under 4 meV more in the first or 8 meV in the second, and that gain is counted. One that runs out of steps may have up to 50 meV left. The size correction (after Kumagai and Oba) uses a static permittivity of 21 to 29 by axis. Of three sites it is on the one that is lowest at a charge of +2, by 0.05 and 0.17 eV in PBEsol. Its other charges were started only there, and on another site its levels may differ.", "VASP then ran DD-RSH-CAM on five of the defect's structures and on the perfect cell, with the atoms held. Those are the states that were stable in r²SCAN or might become so, and the hybrid hasn't tested any other charge. The valence-band top is the perfect cell's highest level, moved by r²SCAN's step from its k-point to the true top, and the gap of 0.8 eV is DD-RSH-CAM's by our DFT code. These values leave out spin–orbit coupling, which hardly changes the ground state's gap. DD-RSH-CAM's share of exact exchange falls from 100% at short range to 11% at long range, which is the inverse of the crystal's electronic permittivity, and is half way between at 0.4 Å.", "The study in r²SCAN has these doubts. A charge more negative than −2 would be unusual for this defect, and isn't counted. Whether a charge more negative than −2 is stable isn't known, since that turns on an energy that this method can't give. The hybrid ran only on its structures, so a level beside a charge of −3 isn't settled here either.", "As the Fermi level rises through the gap, the defect's charge seems to go from 0 to −2, then −3. (0/−2) lies 0.48 eV above the valence-band top and 0.30 eV below the conduction-band bottom. It takes more than one electron at once, but there the charge −1 lies 0.00 eV higher, so near that a negative U isn't shown. (−2/−3) isn't settled, and came out 0.67 eV above the valence-band top and 0.11 eV below the conduction-band bottom. No positive state was found to be stable in the gap.", "Counting from the valence-band top, the study from r²SCAN's energies, in HSE06's gap of 0.7 eV, has (0/−1) at 0.29 eV; (−1/−2) at 0.44 eV; (−2/−3) at 0.52 eV. That puts (0/−1) 0.42 eV, (−1/−2) 0.27 eV and (−2/−3) 0.20 eV below HSE06's conduction-band bottom. Not all of that study's levels are settled.", "At a charge of 0, its 4 nearest Y (at first 2.26 to 2.43 Å away) move about 0.1 Å outwards. At a charge of −2, its 4 nearest Y (at first 2.26 to 2.43 Å away) move about 0.05 Å outwards. At a charge of −3, with one unpaired electron and 74% of the atoms' spin on five Y, its 4 nearest Y (at first 2.26 to 2.43 Å away) move by under 0.05 Å on average.", "That near the conduction-band bottom, and at so high a charge, (−2/−3) may not lie in the gap at all, given the error of the correction for the cell's size. At a charge of −3 the defect has more electrons than its kind usually holds. The extra electrons may be trapped on the host's atoms beside it, and no run shows whether they would be lower if trapped far away. Not every starting structure settled in the search for a distortion that traps a hole at a charge of −2, so a lower state at a charge of −1 may have been missed.", "The remaining notes are on the crystal's structure and ground state.", "In r²SCAN, a gap as narrow as this crystal's is often half the real one, or less."]}, "run_times": {"this_property": ["Our DFT code, r²SCAN DFPT permittivity and Born charges with their ground state (14 atoms, 108 k-points, 192-point k-mesh for the density and further k-points of its own for the field's response): 2.8 min on 16 vCPUs (AMD EPYC).", "Our DFT code, RPA@r²SCAN dielectric matrix at one q-point with its ground state (14 atoms, 3 k-points, 1,100 empty bands, 150 eV screening cutoff): 25 s on 16 vCPUs (AMD EPYC).", "Our DFT code, DD-RSH-CAM single point (14 atoms, 81 k-points): 4.5 min on 16 vCPUs (AMD EPYC).", "Our DFT code, DD-RSH-CAM's screened stand-in single point with band energies, 2 runs (14 atoms, 81 k-points): 3.8 min (bands at 1 k-point) and 4.0 min (bands at 3 k-points) on 16 vCPUs (AMD EPYC).", "Our DFT code, r²SCAN single point (14 atoms, 36 k-points): 9 s on 4 vCPUs (AMD EPYC).", "Our DFT code, HSE06 single point with band energies, 2 runs (14 atoms, 81 k-points): 3.1 min (bands at 3 k-points) and 4.1 min (bands at 1 k-point) on 16 vCPUs (AMD EPYC).", "Our DFT code, r²SCAN single point with band energies (14 atoms, 100 k-points, bands at 4 k-points): 19 s on 4 vCPUs (AMD EPYC).", "Our DFT code, r²SCAN DFPT Γ-point phonons, permittivity and Born charges with their ground state (14 atoms, 108 k-points, 192-point k-mesh for the density and further k-points of its own for the field's response): 4.4 min on 16 vCPUs (AMD EPYC).", "pydefect, finite-size charge corrections, 24 runs: 2 to 3 s each on 4 vCPUs, summing to 50 s.", "Its runs, timed or not, include those on the perfect crystal, and the semilocal search for the defect's structures."]}}